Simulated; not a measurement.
{"series": "tmeda* + O* → CH3N(CH3)CH2CHN(CH3)CH3* + OH* (tmeda is tetramethylethylenediamine, C6H16N2), on the clean faces of conductors", "what_changes": "the face", "about": "These values are gathered from the members' own records, and the series may have further members that aren't given here. A pair of members is compared in the methods that have both. The methods disagree on it if two put it in opposite orders, each by more than any stated margin, and it's otherwise too close to tell if one is within that margin. Signs are counted likewise. A percentage is null where the mean size is within the margin. Agreement between methods doesn't show that they're right.", "quantities": [{"quantity": "the reaction's energy, in eV", "methods_and_checks": ["Plane-wave PAW DFT. rev-vdW-DF2 made the structures and vibrations, from starts that learned potentials proposed, and r²SCAN+rVV10, optB88-vdW and RPBE are single points on those structures. optB88-vdW is close kin to rev-vdW-DF2, so their agreement shows little, and RPBE has no dispersion, so it binds large fragments too weakly. A star marks what is adsorbed. Each fragment is alone in its cell on a clean face, where a film that grows is crowded and rough. Energies are electronic, with no zero-point energy unless they say so. Against 9 binding energies of H, O and small molecules on Ru, Rh and Ir, derived from measurements, the mean absolute error was 0.33 eV (29% of the mean size) in rev-vdW-DF2, 0.49 (43%) in r²SCAN+rVV10, 0.33 (29%) in optB88-vdW and 0.29 (25%) in RPBE. In rev-vdW-DF2, all of them were too strong. RPBE's error is mostly that of NH₃ and two alkanes, which it binds too weakly or not at all. In rev-vdW-DF2, 7 differences between them of over 0.2 eV (0.61 on average) were 25% off, and 100% had the right sign. So rev-vdW-DF2 missed our pass mark (0.2 eV and 25%, with differences under 50% off and 85% right in sign). Trends between faces are barely tested. No measured case had a halogen, a precursor or a large ligand, or was on Mo or a compound."], "members": [{"member": "Co(0001)", "rev-vdW-DF2": 0.06, "r²SCAN+rVV10": -0.15, "optB88-vdW": 0.18, "RPBE": 0.25}, {"member": "Ni(111)", "rev-vdW-DF2": -0.02, "r²SCAN+rVV10": -0.2, "optB88-vdW": 0.04, "RPBE": 0.19}], "agreement": {"margin": 0.05, "all methods but RPBE": {"on_each_member's_sign": {"agree": 0, "disagree": 1, "too_close_to_tell": 1}, "on_each_pair's_order": {"agree": 0, "disagree": 0, "too_close_to_tell": 1}}, "all methods": {"on_each_member's_sign": {"agree": 0, "disagree": 2}, "on_each_pair's_order": {"agree": 0, "disagree": 0, "too_close_to_tell": 1}}, "r²SCAN+rVV10 against rev-vdW-DF2": {"on_each_member's_sign": {"agree": 0, "disagree": 1, "too_close_to_tell": 1}, "on_each_pair's_order": {"agree": 0, "disagree": 0, "too_close_to_tell": 1}, "mean_difference": -0.195, "mean_absolute_difference_as_percent_of_the_mean_size": null, "mean_absolute_difference_in_changes_between_members_as_percent_of_their_mean_size": 37.5}, "optB88-vdW against rev-vdW-DF2": {"on_each_member's_sign": {"agree": 1, "disagree": 0, "too_close_to_tell": 1}, "on_each_pair's_order": {"agree": 1, "disagree": 0}, "mean_difference": 0.09, "mean_absolute_difference_as_percent_of_the_mean_size": null, "mean_absolute_difference_in_changes_between_members_as_percent_of_their_mean_size": 75.0}, "RPBE against rev-vdW-DF2": {"on_each_member's_sign": {"agree": 1, "disagree": 0, "too_close_to_tell": 1}, "on_each_pair's_order": {"agree": 1, "disagree": 0}, "mean_difference": 0.2, "mean_absolute_difference_as_percent_of_the_mean_size": null, "mean_absolute_difference_in_changes_between_members_as_percent_of_their_mean_size": 25.0}}}, {"quantity": "the barrier, as the rise from the reactants to the highest of them, the top and the products, in eV", "methods_and_checks": ["Plane-wave PAW DFT. rev-vdW-DF2 made the structures and vibrations, from starts that learned potentials proposed, and r²SCAN+rVV10, optB88-vdW and RPBE are single points on those structures. optB88-vdW is close kin to rev-vdW-DF2, so their agreement shows little, and RPBE has no dispersion, so it binds large fragments too weakly. A star marks what is adsorbed. Each fragment is alone in its cell on a clean face, where a film that grows is crowded and rough. Energies are electronic, with no zero-point energy unless they say so. Against 15 barriers of small molecules on Ru, Rh, Ir and NiAl, derived from measurements (three are those of functionals that match molecular beams, one of them RPBE), the mean absolute error was 0.41 eV (46% of the mean size) in rev-vdW-DF2, 0.50 (55%) in r²SCAN+rVV10, 0.35 (39%) in optB88-vdW and 0.16 (18%) in RPBE. On average rev-vdW-DF2 put the 7 from the gas 0.56 eV (77%) too low, the 5 splittings on the surface 0.29 eV (31%) too low and the 3 recombinations 0.28 eV (22%) too high. In rev-vdW-DF2, 29 differences between them of over 0.2 eV (0.87 on average) were 58% off, and 86% had the right sign. So rev-vdW-DF2 missed our pass mark (0.2 eV and 25%, with differences under 50% off and 85% right in sign). RPBE met it. Trends between faces are barely tested. No measured case had a halogen, a precursor or a large ligand, or was on Mo or a silicide."], "members": [{"member": "Co(0001)", "rev-vdW-DF2": 1.39, "r²SCAN+rVV10": 1.32, "optB88-vdW": 1.46, "RPBE": 1.6}, {"member": "Ni(111)", "rev-vdW-DF2": 1.39, "r²SCAN+rVV10": 1.22, "optB88-vdW": 1.46, "RPBE": 1.61}], "agreement": {"margin": 0.05, "all methods but RPBE": {"on_each_member's_sign": {"agree": 2, "disagree": 0}, "on_each_pair's_order": {"agree": 0, "disagree": 0, "too_close_to_tell": 1}}, "all methods": {"on_each_member's_sign": {"agree": 2, "disagree": 0}, "on_each_pair's_order": {"agree": 0, "disagree": 0, "too_close_to_tell": 1}}, "r²SCAN+rVV10 against rev-vdW-DF2": {"on_each_member's_sign": {"agree": 2, "disagree": 0}, "on_each_pair's_order": {"agree": 0, "disagree": 0, "too_close_to_tell": 1}, "mean_difference": -0.12, "mean_absolute_difference_as_percent_of_the_mean_size": 8.6, "mean_absolute_difference_in_changes_between_members_as_percent_of_their_mean_size": null}, "optB88-vdW against rev-vdW-DF2": {"on_each_member's_sign": {"agree": 2, "disagree": 0}, "on_each_pair's_order": {"agree": 0, "disagree": 0, "too_close_to_tell": 1}, "mean_difference": 0.07, "mean_absolute_difference_as_percent_of_the_mean_size": 5.0, "mean_absolute_difference_in_changes_between_members_as_percent_of_their_mean_size": null}, "RPBE against rev-vdW-DF2": {"on_each_member's_sign": {"agree": 2, "disagree": 0}, "on_each_pair's_order": {"agree": 0, "disagree": 0, "too_close_to_tell": 1}, "mean_difference": 0.215, "mean_absolute_difference_as_percent_of_the_mean_size": 15.5, "mean_absolute_difference_in_changes_between_members_as_percent_of_their_mean_size": null}}}]}